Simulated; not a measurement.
{"material": "amorphous SiO₂/largely crystalline HfO₂ with an oxide layer of 50% Na and 50% Tc, at 10.9×10¹⁴ cations/cm²", "family": "thinner and thicker dipole layers between amorphous silica and largely crystalline hafnia", "design": {"dopant": "Na", "codopant": "Tc", "share": 50, "cations": 12}, "added_cations_1e14_per_cm2": {"Na": 5.44, "Tc": 5.44}, "method": "Learned potentials made this structure. NEP89 quenched the two films, and PET-MAD relaxed them, and then, with every mass set to 25 u, melted the middle of the stack at 5000 K, held it at 3200 K for 4.5 ps, cooled it to 1400 K in 9 ps and then to 100 K, and relaxed it. r²SCAN at 500 eV (PAW, Γ point, dipole correction) then relaxed it for up to 12 steps, towards 0.12 eV/Å. Atoms tagged 0 stayed where the potentials put them, and those tagged 2 moved as one body. The undoped stacks' and crystalline oxides' values were calculated beforehand in the DFT code, with the same PAW files. A threshold shift is the vacuum step of a blank, which is the same stack with a layer of HfO₂, less this stack's. In trials with Tc alone, at eight cations a cell, no chain of bonds joined the silica to the hafnia in 8 of 11 cells. The shift of such a cell is that of two separate faces with the oxide between them, and not of a bonded gate stack. The blank's layer has as many cations as this one. What HSE06 adds to the blank is taken from a blank with eight. No cell was tested for whether bonds still join the silica to the hafnia.", "check_against_measurements": "At this dose the method failed its check. With La, Al and Y, mean shifts from the blank were 0.37 V off, where predicting no shift gives 0.29, though the three came out in the measured order. From the stack with no layer, which wasn't the check's zero, they were 0.20 V off. The measured values were interpolated or scaled from other doses, and the other elements and quantities are unchecked at this one. No measured shift was compared for Na. No measured shift was compared for Tc.", "limits": "There is no silicon channel, gate metal or fixed charge, and the layer was put at the interface by hand. The potentials have no explicit long-range electrostatics. PET-MAD's energies favour large dipoles more than r²SCAN's do, so it probably exaggerates differences between layers. The slab's free faces can set its gap. The melt's height is fixed by an assumed volume for each oxide, which the added thickness mostly repeats.", "note": "This is one small glass. Its step scatters from glass to glass by 0.6 to 1.2 V, depending on the layer, so only the mean of many is a prediction. A state's shares are as the DFT code divides it among the atoms, and another division would give other shares.", "zero_of_the_shifts": "The blank only adds HfO₂ to HfO₂, which should shift nothing, yet its vacuum step lies 0.41 ± 0.05 V from that of the stack with no layer, for an unknown cause. So the zero of these shifts is unsure by about that much, and those from the blank were mostly more negative than the measured ones.", "r2SCAN": {"vacuum_step_hafnia_less_silica_eV": -2.27, "slab_gap_eV": 0.477, "highest_filled_state_shares": {"Si": 0.04, "O": 0.94, "Hf": 0.0, "Tc": 0.01, "Na": 0.01}, "lowest_empty_state_shares": {"Si": 0.0, "O": 0.47, "Hf": 0.04, "Tc": 0.49, "Na": 0.0}, "threshold_shift_V": 0.816, "largest_force_left_eV_per_angstrom": 0.093, "dopants": {"Na": {"effective_coordination_number": 4.29, "oxygen_bond_angstrom": 2.372, "share_of_its_oxygens_on_Si": 0.43, "share_of_its_oxygens_on_Hf": 0.1}, "Tc": {"effective_coordination_number": 4.0, "oxygen_bond_angstrom": 1.724, "share_of_its_oxygens_on_Si": 0.0, "share_of_its_oxygens_on_Hf": 0.4}}, "Si_O_Si_bridges": 46, "oxygens_on_one_Si": 4, "O_O_bonds": 0}, "structure_from_the_learned_potentials": {"cell_angstrom": [10.5, 10.5, 32.0], "elements": "Si O Si O O O O O O Si O O Si O O O Si O O O Si O O O Si O O O O O Si O Si Si Si Si Si Si O O O O O Si Si O O O Si O O Si O Si Si O O Si O Si O O O O Si O O O O O Si O O O O Hf O O O O Hf O O Hf O Hf Hf O O O O O Hf O Hf O Hf O Hf Hf Hf O Hf O Hf O Hf O Hf O O Hf O O Hf O Hf O O O O O O Hf Hf Hf Hf O O O O Hf O O O O O O O O O Hf O O O Tc O O O Tc O O O O O Na Na O Na O Na O O O Na O Tc O O O Tc Na Tc O O Tc O O O O", "tags": "110101100111101110000000111110101111000111001001001010011001101110010001122221121222121211112112111212122211222112112211121112211222222211112212111111111111111111111111111111111111", "positions_angstrom": [[10.195, 4.652, 12.432], [2.752, 5.293, 14.737], [9.562, 9.841, 6.422], [3.302, 3.469, 11.472], [8.583, 8.67, 5.814], [9.57, 3.3, 11.703], [3.303, 0.183, 12.763], [3.155, 3.699, 7.977], [9.185, 4.072, 5.717], [4.83, 2.973, 11.16], [1.108, 9.998, 9.509], [10.434, 8.844, 11.501], [8.13, 8.04, 9.481], [2.905, 9.26, 7.709], [3.788, 9.604, 10.217], [5.63, 3.447, 9.796], [2.542, 9.215, 9.277], [1.441, 1.63, 7.412], [7.373, 2.01, 5.896], [2.531, 6.176, 7.427], [7.741, 3.559, 6.348], [5.068, 5.57, 7.706], [2.299, 7.861, 5.486], [6.284, 1.317, 8.168], [4.333, 10.459, 11.467], [1.418, 3.183, 9.731], [9.736, 7.816, 9.178], [7.619, 2.088, 13.054], [9.255, 0.587, 11.974], [8.574, 0.166, 7.439], [8.937, 9.544, 11.661], [7.752, 3.458, 8.004], [4.648, 10.458, 13.82], [6.851, 2.584, 9.089], [6.294, 2.664, 13.791], [8.552, 2.058, 11.75], [7.122, 0.737, 6.911], [2.515, 6.272, 5.809], [0.587, 4.054, 7.432], [5.484, 9.84, 12.457], [5.329, 1.383, 14.172], [3.156, 5.382, 9.824], [2.121, 0.061, 5.508], [1.067, 1.28, 5.844], [7.864, 6.882, 12.205], [4.037, 5.784, 5.332], [10.129, 0.573, 5.509], [1.879, 7.793, 9.818], [3.575, 5.255, 8.261], [0.416, 9.106, 6.933], [3.408, 2.732, 15.676], [7.108, 8.424, 6.512], [9.189, 5.919, 12.246], [5.492, 5.781, 6.146], [1.964, 9.177, 6.383], [8.132, 9.493, 10.237], [8.248, 8.491, 12.683], [1.657, 3.068, 8.149], [7.347, 8.009, 8.072], [2.193, 4.318, 10.634], [7.556, 6.992, 10.563], [6.373, 9.893, 6.353], [6.692, 6.489, 13.153], [1.09, 4.997, 11.568], [0.432, 8.543, 9.989], [0.985, 2.749, 5.134], [1.237, 5.369, 5.261], [7.761, 2.059, 10.319], [6.233, 7.219, 5.88], [6.572, 4.59, 5.82], [0.334, 4.105, 5.832], [0.082, 4.324, 13.921], [0.923, 7.459, 14.386], [2.29, 8.126, 25.045], [0.527, 3.192, 26.86], [4.039, 7.012, 25.332], [5.785, 5.606, 24.846], [8.3, 3.673, 19.962], [7.392, 1.599, 23.231], [7.543, 0.386, 26.797], [5.731, 0.133, 22.7], [4.035, 3.196, 26.858], [0.534, 0.383, 26.803], [4.033, 1.761, 25.334], [3.329, 0.925, 17.939], [0.539, 7.009, 25.338], [9.189, 5.889, 22.665], [7.531, 3.195, 26.856], [7.698, 4.424, 22.683], [0.815, 2.272, 20.338], [2.672, 0.224, 21.31], [0.755, 1.536, 23.133], [9.282, 4.345, 26.433], [5.232, 2.744, 17.614], [7.228, 2.778, 21.535], [2.278, 0.349, 24.848], [9.327, 0.425, 22.72], [0.482, 6.586, 23.264], [4.284, 0.413, 19.808], [2.281, 4.344, 26.433], [4.073, 8.078, 21.085], [5.783, 2.877, 25.038], [2.274, 6.004, 22.564], [4.032, 5.636, 26.8], [0.529, 1.759, 25.331], [4.045, 8.444, 26.86], [5.96, 5.636, 22.729], [2.644, 4.128, 21.912], [5.784, 4.346, 26.427], [7.539, 8.445, 26.858], [5.79, 8.129, 25.037], [3.929, 4.364, 20.134], [4.192, 9.285, 22.945], [9.282, 5.605, 24.853], [2.438, 2.14, 22.039], [5.608, 9.503, 20.896], [9.292, 9.597, 26.429], [9.293, 8.127, 25.045], [4.016, 1.608, 23.2], [3.25, 6.168, 20.63], [0.33, 5.489, 16.322], [0.544, 8.442, 26.866], [4.107, 6.488, 23.215], [2.082, 9.72, 22.948], [7.458, 8.235, 21.003], [7.534, 1.761, 25.327], [5.792, 9.594, 26.428], [8.938, 6.962, 21.047], [0.137, 9.498, 22.634], [5.786, 0.352, 24.846], [7.53, 5.638, 26.805], [7.539, 7.012, 25.332], [4.036, 0.386, 26.802], [2.28, 2.873, 25.048], [9.288, 0.352, 24.842], [2.275, 5.601, 24.85], [0.097, 4.368, 18.904], [7.672, 9.664, 22.447], [3.548, 2.358, 20.255], [1.251, 0.941, 14.662], [0.533, 5.634, 26.81], [2.29, 9.594, 26.434], [7.494, 6.949, 23.219], [9.281, 2.879, 25.04], [2.997, 4.011, 18.224], [7.614, 10.447, 18.208], [5.515, 4.154, 21.384], [4.5, 9.469, 15.012], [0.154, 10.257, 16.941], [1.562, 6.313, 15.494], [9.029, 1.789, 21.266], [9.31, 1.836, 15.658], [2.232, 7.972, 21.986], [6.551, 3.665, 14.962], [5.787, 6.772, 16.447], [6.516, 8.341, 14.422], [8.796, 4.155, 15.371], [7.849, 9.619, 16.759], [1.364, 9.479, 13.351], [1.183, 2.36, 17.077], [3.493, 9.136, 16.994], [10.386, 4.474, 21.653], [7.849, 5.28, 17.475], [3.622, 9.056, 19.432], [2.061, 3.211, 13.817], [4.78, 1.38, 10.887], [3.579, 2.593, 17.341], [6.962, 7.54, 18.865], [8.323, 1.465, 18.13], [5.835, 1.399, 21.065], [6.494, 6.189, 17.877], [5.185, 5.335, 14.203], [0.33, 1.221, 16.097], [2.412, 7.203, 16.68], [8.276, 9.634, 19.628], [10.085, 3.488, 20.22], [5.536, 3.435, 12.524], [5.356, 5.238, 18.808], [5.855, 6.965, 21.216], [5.893, 0.162, 18.415]]}, "structure_after_r2SCAN": {"cell_angstrom": [10.5, 10.5, 32.0], "elements": "Si O Si O O O O O O Si O O Si O O O Si O O O Si O O O Si O O O O O Si O Si Si Si Si Si Si O O O O O Si Si O O O Si O O Si O Si Si O O Si O Si O O O O Si O O O O O Si O O O O Hf O O O O Hf O O Hf O Hf Hf O O O O O Hf O Hf O Hf O Hf Hf Hf O Hf O Hf O Hf O Hf O O Hf O O Hf O Hf O O O O O O Hf Hf Hf Hf O O O O Hf O O O O O O O O O Hf O O O Tc O O O Tc O O O O O Na Na O Na O Na O O O Na O Tc O O O Tc Na Tc O O Tc O O O O", "tags": "110101100111101110000000111110101111000111001001001010011001101110010001122221121222121211112112111212122211222112112211121112211222222211112212111111111111111111111111111111111111", "positions_angstrom": [[10.256, 4.581, 12.38], [2.817, 5.008, 14.713], [9.562, 9.841, 6.422], [3.336, 3.448, 11.45], [8.583, 8.67, 5.814], [9.707, 3.239, 11.569], [3.506, 0.041, 12.809], [3.155, 3.699, 7.977], [9.185, 4.072, 5.717], [4.841, 2.898, 11.156], [1.111, 9.985, 9.505], [10.434, 8.833, 11.485], [8.133, 8.004, 9.474], [2.905, 9.26, 7.709], [3.787, 9.524, 10.214], [5.663, 3.426, 9.833], [2.534, 9.184, 9.268], [1.441, 1.63, 7.412], [7.373, 2.01, 5.896], [2.531, 6.176, 7.427], [7.741, 3.559, 6.348], [5.068, 5.57, 7.706], [2.299, 7.861, 5.486], [6.284, 1.317, 8.168], [4.416, 10.38, 11.417], [1.44, 3.19, 9.732], [9.737, 7.803, 9.154], [7.8, 2.322, 13.077], [9.179, 0.541, 12.014], [8.574, 0.166, 7.439], [8.921, 9.495, 11.676], [7.752, 3.458, 8.004], [4.935, 10.245, 13.725], [6.87, 2.572, 9.092], [6.375, 2.566, 13.817], [8.621, 2.062, 11.722], [7.122, 0.737, 6.911], [2.515, 6.272, 5.809], [0.587, 4.054, 7.432], [5.667, 9.752, 12.265], [5.68, 1.116, 14.154], [3.186, 5.391, 9.826], [2.121, 0.061, 5.508], [1.067, 1.28, 5.844], [7.918, 6.785, 12.172], [4.037, 5.784, 5.332], [10.129, 0.573, 5.509], [1.86, 7.766, 9.804], [3.575, 5.255, 8.261], [0.416, 9.106, 6.933], [3.563, 2.386, 15.422], [7.108, 8.424, 6.512], [9.264, 5.857, 12.185], [5.492, 5.781, 6.146], [1.964, 9.177, 6.383], [8.125, 9.443, 10.251], [8.279, 8.393, 12.683], [1.657, 3.068, 8.149], [7.347, 8.009, 8.072], [2.236, 4.314, 10.625], [7.584, 6.929, 10.542], [6.373, 9.893, 6.353], [6.778, 6.33, 13.134], [1.167, 4.996, 11.588], [0.424, 8.533, 9.969], [0.985, 2.749, 5.134], [1.237, 5.369, 5.261], [7.775, 2.033, 10.324], [6.233, 7.219, 5.88], [6.572, 4.59, 5.82], [0.334, 4.105, 5.832], [0.094, 4.195, 13.865], [1.164, 7.306, 14.443], [2.164, 7.743, 24.868], [0.4, 2.809, 26.683], [3.912, 6.629, 25.155], [5.658, 5.222, 24.669], [7.999, 3.3, 19.838], [7.282, 1.235, 23.056], [7.417, 0.002, 26.62], [5.594, -0.237, 22.533], [3.908, 2.813, 26.681], [0.407, 0.0, 26.626], [3.906, 1.378, 25.156], [3.398, 0.582, 17.722], [0.412, 6.626, 25.161], [9.074, 5.492, 22.43], [7.404, 2.812, 26.679], [7.56, 4.064, 22.535], [0.694, 1.903, 20.314], [2.584, -0.152, 21.136], [0.594, 1.196, 22.979], [9.155, 3.962, 26.256], [5.268, 2.412, 17.46], [7.01, 2.444, 21.402], [2.151, -0.034, 24.671], [9.229, 0.05, 22.546], [0.353, 6.167, 23.074], [4.178, 0.073, 19.615], [2.154, 3.961, 26.256], [3.941, 7.716, 20.863], [5.656, 2.494, 24.861], [2.154, 5.641, 22.359], [3.905, 5.253, 26.622], [0.402, 1.376, 25.154], [3.919, 8.061, 26.683], [5.823, 5.283, 22.561], [2.493, 3.767, 21.724], [5.657, 3.963, 26.25], [7.412, 8.062, 26.681], [5.663, 7.746, 24.86], [3.802, 4.003, 19.924], [4.078, 8.888, 22.789], [9.155, 5.222, 24.675], [2.285, 1.783, 21.842], [5.494, 9.139, 20.741], [9.165, 9.214, 26.252], [9.166, 7.744, 24.868], [3.87, 1.226, 23.036], [3.134, 5.806, 20.434], [0.43, 5.322, 16.334], [0.417, 8.059, 26.688], [3.973, 6.112, 23.05], [2.005, 9.345, 22.769], [7.319, 7.863, 20.887], [7.408, 1.378, 25.15], [5.665, 9.211, 26.251], [8.804, 6.61, 20.866], [0.031, 9.136, 22.504], [5.66, -0.031, 24.669], [7.403, 5.254, 26.628], [7.412, 6.629, 25.155], [3.909, 0.002, 26.624], [2.154, 2.49, 24.871], [9.161, -0.031, 24.665], [2.149, 5.218, 24.673], [-0.337, 3.406, 18.446], [7.55, 9.312, 22.315], [3.411, 2.006, 20.076], [1.104, 0.7, 14.326], [0.406, 5.251, 26.633], [2.164, 9.211, 26.256], [7.381, 6.581, 23.031], [9.154, 2.496, 24.863], [3.01, 3.674, 17.984], [7.628, 10.099, 18.127], [5.342, 3.792, 21.262], [4.813, 9.2, 14.878], [0.227, 9.952, 16.662], [1.712, 6.08, 15.52], [8.868, 1.427, 21.037], [9.331, 1.65, 15.643], [2.109, 7.61, 21.79], [6.477, 3.556, 15.027], [5.748, 6.418, 16.325], [6.781, 8.065, 14.577], [8.809, 3.962, 15.257], [7.86, 9.249, 16.691], [1.556, 9.199, 13.203], [1.379, 2.005, 16.782], [3.653, 8.847, 16.761], [10.202, 4.207, 21.175], [7.854, 5.022, 17.4], [3.546, 8.718, 19.223], [2.056, 3.039, 13.668], [4.738, 1.323, 10.813], [3.632, 2.26, 17.093], [6.809, 7.23, 18.748], [8.436, 1.066, 18.088], [5.665, 1.04, 20.924], [6.441, 5.846, 17.759], [5.17, 5.2, 14.088], [0.36, 0.944, 15.86], [2.652, 6.863, 16.723], [8.232, 9.261, 19.552], [9.802, 2.936, 19.994], [5.497, 3.236, 12.58], [5.329, 4.845, 18.679], [5.715, 6.6, 21.056], [5.919, -0.128, 18.321]]}, "run_times": ["melt and quench of 2 cells with the learned potential PET-MAD, 64 runs (180 atoms): 3,535 to 6,091 s each on 4 vCPUs (AMD EPYC).", "r²SCAN relaxation, 128 runs (180 atoms): 208 to 1,401 s each on 16 vCPUs (AMD EPYC, Intel Xeon).", "HSE06 single point (180 atoms): 2,008 s on 16 vCPUs (AMD EPYC)."]}